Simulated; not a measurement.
{"formula": "NbMn", "space_group": "Pm-3m", "property": "Bader charges", "method": {"name": "r²SCAN, with Bader's analysis of the density", "program": "our DFT code", "known_error": "In our tests on over 100 crystals, our DFT code's and VASP's mean charges of an element differed by 0.01 e in the median, and by about 0.3 e at most, in perchlorates, where our DFT code's match a calculation with all the electrons."}, "notes": ["A Bader charge is not an oxidation state: in a salt it's usually smaller, and in an alloy it also counts how the atoms share the space.", "Our own script averages the atoms' charges, and gives any maximum of the density on a bond between two like atoms of a non-metal or metalloid to those atoms.", "Electrons between the atoms, as in an electride, count as an atom's unless the density has a maximum there."], "values": {"mean_charges_e": {"Nb": 0.74, "Mn": -0.74}, "mean_basin_volumes_Å3": {"Nb": 14.2, "Mn": 14.2}}, "structure": {"cell": {"a": 3.051}, "sites": [["Nb", "1a", 0, 0, 0], ["Mn", "1b", 0.5, 0.5, 0.5]], "relaxed_in": "r²SCAN", "starting_structure": "a calculated one, made by putting other elements into a structure from the Materials Project or the Crystallography Open Database and relaxing it with the learned potential PET-OMat"}, "ground_state": {"method": "r²SCAN", "program": "our DFT code", "energy_above_hull_meV_per_atom": 62, "magnetic_order": "none"}, "notes_on_the_results": {"notes": ["The remaining notes are on the crystal's structure and ground state.", "Another structure of this formula, one built by analogy with a form of NbFe, in space group R-3m, lies 47 meV per atom below the crystal."]}, "run_times": {"this_property": ["Our DFT code, r²SCAN single point with Bader charges (2 atoms, 8,788 k-points): 6 s on 4 vCPUs (AMD EPYC)."]}}